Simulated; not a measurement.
{"step": "RhCl(PF3)2* + H* → Rh(PF3)2* + HCl*", "face": "Rh(111)", "about": "Part of a network of reactions for the thermal atomic layer deposition of Rh on itself. The slab was cut from the crystal at rev-vdW-DF2's lattice (a = 3.811 Å), and is 6.6 Å thick, with its lowest 50% of atoms held. In rev-vdW-DF2's tests of this slab with Cl, CO and an adatom, a finer k-mesh than the energies' moved an energy of adsorption by up to 0.01 eV (0.6%), a wider cell (where the site was the same) by 0.04 eV (2.1%), and more held layers by 0.06 eV (3.0%), where the percentages are of those energies' mean size. The clean slab has no moment in rev-vdW-DF2, but r²SCAN+rVV10 has a magnetic state that is 3 meV an atom lower, which isn't used.", "method": "Plane-wave PAW DFT in our DFT code. rev-vdW-DF2 made the structures and vibrations, from starts that learned potentials proposed, and r²SCAN+rVV10, optB88-vdW and RPBE are single points on those structures. optB88-vdW is close kin to rev-vdW-DF2, so their agreement shows little, and RPBE has no dispersion, so it binds large fragments too weakly. A star marks what is adsorbed. Each fragment is alone in its cell on a clean face, where a film that grows is crowded and rough. Energies are electronic, with no zero-point energy unless they say so. The slab is Rh100, with its lowest 50 atoms held, in a cell of 1.57 nm² by 25 Å, with a dipole correction. Its k-mesh is 2×2 shifted for structures and 3×3 for energies, which are extrapolated from a Gaussian smearing of 0.2 eV. Each energy had a search for lower electronic states. rev-vdW-DF2's also tested for a magnet, and the other methods have spin only where it found one. Wavenumbers are with the slab held still, so by the reduced mass the stretch of a bond to one of its atoms is too low, by up to about half where that atom is much the lighter. Reactants and products are each at their lowest found, and apart, from runs that aren't among those timed here. For a metal complex that any cycle doses, a whole silane, H2, O2, O3 and N2O, that is only among the forms in which it lands from the gas. Atoms count as bonded within 1.22 times the sum of their covalent radii plus 0.1 Å, and hollows of different stacking aren't told apart.", "search": "The learned potential PET-MAD began 36 scans and 80 guesses with the bonds half made, and refined the lowest. DFT tried 1 of the lowest paths, and a lower one may exist. Moves between sites and conformers are taken to be faster than the step. One calculator jumped between all these structures, which is the likely cause of any warning on its trajectory's energy.", "known_errors": ["Against 15 barriers of small molecules on Ru, Rh, Ir and NiAl, derived from measurements (three are those of functionals that match molecular beams, one of them RPBE), the mean absolute error was 0.41 eV (46% of the mean size) in rev-vdW-DF2, 0.50 (55%) in r²SCAN+rVV10, 0.35 (39%) in optB88-vdW and 0.16 (18%) in RPBE. On average rev-vdW-DF2 put the 7 from the gas 0.56 eV (77%) too low, the 5 splittings on the surface 0.29 eV (31%) too low and the 3 recombinations 0.28 eV (22%) too high. In rev-vdW-DF2, 29 differences between them of over 0.2 eV (0.87 on average) were 58% off, and 86% had the right sign. So rev-vdW-DF2 missed our pass mark (0.2 eV and 25%, with differences under 50% off and 85% right in sign). RPBE met it. Trends between faces are barely tested. No measured case had a halogen, a precursor or a large ligand, or was on Mo or a silicide.", "In all 26 whole reactions that were checked against tabulated enthalpies (of metal halides, carbonyls and RuO₄), all four methods put the way from the gaseous precursor to the film too far uphill, by a mean 1.6 to 1.9 eV a molecule (47% to 57% of the mean size). Their spread doesn't show this error, and how it's shared among the steps is unknown.", "A random 162 steps were searched again on PET-MAD alone, about three times as hard and from another seed. In rev-vdW-DF2 its top was over 0.1 eV lower (about 14% of a typical barrier) in 24, and that much higher in 11. Only 10 of the lower ones were converged saddles that lead to the products, and those were at most 0.5 eV lower.", "As a test of the program alone, VASP made r²SCAN+rVV10 single points on the same structures for 1099 steps of smaller fragments without spin. Its barriers differed from our DFT code's by a mean 0.004 eV (0.6% of their mean size), and by at most 0.03."], "outcome": "On the lowest proposed path DFT couldn't converge this step's saddle, so the barrier is only an estimate, which may be too high or too low. The top is no stationary point: DFT relaxed it with its reacting coordinates held where PET-MAD's path was highest, and with springs on any other bond within the adsorbate that was about to part. ", "reaction_energy_eV": {"rev-vdW-DF2": 1.46, "r²SCAN+rVV10": 1.75, "optB88-vdW": 1.39, "RPBE": 1.02, "range": "0.73 eV, 52% of their mean size (0.36 eV without RPBE)", "signs": "agree"}, "in_rev-vdW-DF2": {"apart": {"RhCl(PF3)2*": "Rh to 3 Rh; Cl to 1 Rh; P to 1 Rh", "H*": "H to 3 Rh", "Rh(PF3)2*": "Rh to 3 Rh", "HCl*": "Cl to 1 Rh"}, "at_the_top": {"bonds_to_the_slab_Å": {"Rh1–Rh(s)": [2.58, 2.6, 2.65], "Cl2–Rh(s)": [2.79]}, "own_bonds_Å": {"Rh1–P4": 2.18, "F3–P4": 1.59, "P4–F5": 1.58, "P4–F6": 1.58, "Rh1–P8": 2.17, "F7–P8": 1.58, "P8–F9": 1.59, "P8–F10": 1.59, "Cl2–H11": 1.29}, "bader_charge_e": -0.04, "bader_charges_e": {"Rh1": -0.11, "Cl2": -0.25, "F3": -0.81, "P4": 2.41, "F5": -0.79, "F6": -0.8, "F7": -0.79, "P8": 2.4, "F9": -0.81, "F10": -0.8}, "work_function_eV": {"clean": 5.42, "with_it": 5.41}, "d_band_centre_of_the_bonded_atoms_when_clean_eV": -1.77, "largest_move_of_a_slab_atom_Å": 0.06, "wavenumbers_cm-1": "288i 163i 20 21 27 31 37 39 60 64 66 78 82 127 166 176 195 205 265 283 336 343 348 354 480 493 775 791 793 803 811 847 2860", "structure_Å": "Rh1 0.00 0.00 2.08; Cl2 -0.18 -3.55 2.81; F3 2.53 1.81 3.09; P4 1.68 0.50 3.37; F5 1.45 0.75 4.92; F6 2.88 -0.52 3.51; F7 -1.49 0.77 4.91; P8 -1.69 0.35 3.40; F9 -2.81 1.43 3.06; F10 -2.67 -0.88 3.67; H11 -1.41 -3.19 2.88; Rh(s) -1.42 -0.72 0.03; Rh(s) -0.03 1.66 0.02; Rh(s) 1.36 -0.72 0.01; Rh(s) -0.03 -3.05 0.06"}}, "notes": ["Whatever has over nine atoms other than H is in a wider cell than the rest. Each energy is taken against its own cell's clean slab."], "run_times": ["a search for a fragment's poses with the learned potential PET-MAD (110 atoms): 782 s on 16 vCPUs (AMD EPYC).", "a search for a step's saddles with the learned potential PET-MAD (111 atoms): 4,428 s on 16 vCPUs (AMD EPYC).", "rev-vdW-DF2 search for a saddle and its ends in our DFT code, with the learned potential PET-MAD choosing the steps (111 atoms): 10,841 s on 16 vCPUs (AMD EPYC).", "rev-vdW-DF2 relaxation of a slab in our DFT code (100 atoms): 59 s on 16 vCPUs (AMD EPYC).", "rev-vdW-DF2 single point on a slab in our DFT code, with a search for lower electronic states, 3 runs (100 to 111 atoms): 37 to 1,401 s each on 16 vCPUs (AMD EPYC).", "r²SCAN+rVV10 single point on a slab in our DFT code, with a search for lower electronic states, 2 runs (100 to 111 atoms): 352 to 506 s each on 16 vCPUs (AMD EPYC).", "optB88-vdW single point on a slab in our DFT code, with a search for lower electronic states, 2 runs (100 to 111 atoms): 75 to 162 s each on 16 vCPUs (AMD EPYC).", "RPBE single point on a slab in our DFT code, with a search for lower electronic states, 2 runs (100 to 111 atoms): 57 to 113 s each on 16 vCPUs (AMD EPYC).", "rev-vdW-DF2 force constants of an adsorbate by finite differences in our DFT code, 2 runs (111 atoms): 1,409 to 1,570 s each on 16 vCPUs (AMD EPYC)."]}